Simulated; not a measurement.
{"material": "amorphous Ge₃₈As₁₉Se₄₃", "nominal_atomic_percent": {"As": 19.0, "Ge": 38.0, "Se": 43.0}, "how_its_cells_were_made": "A learned potential (a NEP) cooled 6 melts of about 100 atoms (starting temperature 1200 K) at 0.7 K/ps, under 0.3 GPa, and another, PET-MAD, annealed them. VASP, in r²SCAN+rVV10 without spin, then relaxed each glass's atoms and volume at 0 K. The melts were cooled under a load, which was chosen to bring six trial glasses near their measured densities. So fast a quench leaves more disorder than a real glass has, and the composition may really crystallise or unmix.", "cell": "Number 5 of 6. One cell's values scatter about the glass's.", "atoms_in_the_cell": {"As": 18, "Ge": 37, "Se": 42}, "structure": {"method": "A learned potential's quench, last relaxed in r²SCAN+rVV10 by our DFT code.", "cubic_cell_side_angstrom": 13.718, "positions_angstrom": {"As": [[2.45, 11.84, 13.14], [2.22, 8.57, 1.39], [5.4, 8.49, 2.5], [9.77, 3.35, 12.43], [8.49, 5.74, 10.05], [3.55, 10.11, 2.74], [8.2, 13.38, 4.62], [2.72, 2.01, 6.23], [3.92, 8.19, 13.27], [10.69, 10.96, 5.77], [12.4, 9.4, 6.67], [4.38, 11.69, 0.99], [8.17, 7.83, 13.36], [5.72, 9.73, 0.3], [0.79, 10.36, 0.47], [9.93, 1.06, 3.43], [7.37, 7.63, 8.88], [9.85, 7.13, 11.7]], "Ge": [[10.26, 5.46, 13.54], [11.0, 10.62, 3.37], [6.38, 1.28, 4.71], [13.44, 2.59, 7.44], [5.26, 8.49, 6.05], [4.8, 10.32, 10.08], [4.48, 2.77, 12.73], [13.68, 5.28, 7.48], [12.33, 5.61, 1.27], [10.53, 8.18, 7.7], [7.8, 13.32, 8.27], [11.29, 0.35, 9.83], [1.3, 11.74, 6.43], [0.54, 11.66, 2.57], [4.76, 0.61, 6.45], [8.88, 9.62, 9.13], [5.02, 10.5, 7.55], [3.02, 9.9, 11.75], [7.98, 9.96, 11.62], [1.43, 0.18, 5.1], [8.06, 12.23, 0.59], [1.7, 1.66, 11.18], [12.08, 8.3, 12.53], [7.97, 2.73, 0.59], [12.06, 7.65, 4.95], [2.38, 6.36, 8.19], [10.11, 9.34, 0.47], [7.43, 3.45, 5.03], [10.43, 4.76, 6.51], [6.63, 6.53, 6.72], [1.61, 3.98, 0.53], [1.47, 8.6, 10.32], [4.52, 3.63, 2.56], [7.69, 2.96, 10.7], [12.59, 12.5, 6.36], [3.42, 5.27, 5.62], [12.14, 2.57, 12.52]], "Se": [[8.57, 6.05, 1.39], [12.19, 0.23, 12.05], [9.71, 7.14, 5.56], [1.6, 1.25, 8.27], [12.3, 12.26, 8.78], [3.26, 7.7, 5.04], [12.02, 12.42, 2.24], [3.67, 3.13, 10.57], [12.83, 1.17, 5.44], [11.28, 6.07, 8.62], [6.49, 1.44, 12.56], [11.91, 8.46, 2.7], [0.13, 3.63, 11.27], [6.66, 9.46, 4.33], [6.7, 5.11, 11.48], [9.43, 0.65, 1.07], [5.81, 5.05, 4.13], [2.09, 6.32, 10.59], [8.1, 4.05, 7.24], [9.33, 3.42, 3.56], [8.97, 13.62, 10.31], [2.63, 1.66, 0.03], [4.35, 12.07, 5.83], [4.75, 5.33, 7.8], [13.67, 6.67, 13.17], [12.92, 9.27, 10.49], [13.41, 5.7, 5.01], [2.1, 8.77, 8.01], [9.21, 0.58, 6.64], [7.5, 11.03, 7.44], [0.81, 10.29, 4.5], [6.39, 11.76, 11.13], [5.48, 8.0, 10.29], [1.78, 13.67, 2.75], [5.71, 0.7, 8.65], [11.4, 2.45, 8.77], [5.37, 1.36, 2.57], [2.24, 3.86, 3.04], [5.02, 4.63, 0.44], [12.91, 3.04, 1.07], [8.78, 10.67, 2.42], [9.78, 11.31, 12.61]]}}, "density": {"method": "The volume that VASP's r²SCAN+rVV10 gave after the learned potential's quench.", "known_error": "It was about 4% under the measured density in 32 chalcogenide glasses and films.", "g_per_cm3": 4.73}, "thermal_conductivity": {"method": "Calculated by the harmonic theory of Allen and Feldman, in r²SCAN+rVV10 without spin, by our plane-wave PAW DFT code. That relaxed the cell's atoms again at its volume, to 0.003 eV/Å, and found its force constants by perturbation theory, at 300 eV and Γ. They were interpolated to 4×4×4 wavevectors, with the long-ranged forces of the Born charges. A mode's diffusivity sums its couplings to the others by the heat flux, and we gave that sum's delta function a Gaussian's standard deviation of 0.44 meV, which is four spacings of the lower half of the modes. The modes have Bose–Einstein statistics, and the structure is frozen at every temperature. Anharmonicity, the long free paths of sound waves, any electrons' heat and a film's interfaces are left out.", "known_error": "It usually reads low, and it failed its check on changes. For about 35 chalcogenide glasses and films at room temperature, it gave a median of about 0.75 of the measured value, and 0.6 to 1.15 for eight in ten. Most bulk selenides read about 0.7, as did Ge₂Sb₂Te₅, the best-measured film, while one laboratory's films and two Te-rich glasses mostly read high. It followed the changes among bulk Ge–Ga–Se glasses, but among like tellurides it did worse than assuming none. Other temperatures are unchecked, and many such glasses soften or crystallise below 600 K.", "cautions": ["Some of these results are doubtful; see the notes after them."], "at_300_k_w_per_m_k": 0.192, "along_x_y_and_z_at_300_k_w_per_m_k": [0.203, 0.177, 0.198], "by_temperature_w_per_m_k": {"100 K": 0.17, "150 K": 0.183, "200 K": 0.188, "250 K": 0.191, "300 K": 0.192, "400 K": 0.194, "500 K": 0.195, "600 K": 0.195}, "notes_on_the_results": {"cautions": ["In this cell, some interpolated modes away from Γ are imaginary, and are left out."]}}, "dielectric_response": {"method": "Perturbation theory in r²SCAN+rVV10 by our DFT code, on one shifted k-point, with the ions' part from the harmonic modes at Γ. One soft mode can dominate that part in a cell.", "known_error": "These weren't checked against measurements, and defect levels in a quenched cell's gap can inflate them. In 99 chalcogenide cells the electronic constant was a median 6% above that of a method in VASP, and the static one 9%. In this cell, the program warned that the k-points may be too few for this response.", "electronic_dielectric_constant": 11.9, "static_dielectric_constant": 18.9, "mean_born_charges_e": {"As": -0.04, "Ge": 2.01, "Se": -1.75}}, "run_times": ["r²SCAN+rVV10 relaxation, perturbation theory with a field and Allen–Feldman sums in our DFT code (97 atoms): 811 s on 16 vCPUs (AMD EPYC)."]}